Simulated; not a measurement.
{"formula": "Ca2Pb", "space_group": "Pnma", "property": "point defect", "of": {"defect": "Ca vacancy", "site": ["Ca", "4c", 0.1575, 0.25, 0.5717]}, "method": {"name": "r²SCAN supercell at one k-point, searched from several starting structures in PBEsol, corrected for its size, and set against HSE06's band edges", "program": "VASP 6.6.1, with our DFT code for the band edges and the permittivity, and pydefect 0.10.1 for the correction"}, "notes": ["The remaining notes are on the crystal's structure and ground state.", "The ground state's two gaps alone don't show whether spin–orbit coupling has inverted the bands.", "Without spin–orbit coupling, the gap in r²SCAN of a compound of Pb, Bi or Po can be far wider than the real one, as it is in PbTe and Bi₂Te₃.", "With spin–orbit coupling a gap in r²SCAN is usually too narrow, unless the bands are inverted, so it needn't be nearer the real one than the gap without."], "caution": "Some of these results are doubtful; see the notes after them.", "values": {"host_band_gap_eV": 0.36, "stable_charges": [-1, -2], "further_charges_may_be_stable": true, "transition_levels": [{"charges": "-1/-2", "above_valence_band_eV": null, "below_conduction_band_eV": null}], "formation_energy_with_fermi_level_at_valence_band_top_eV": {"-1": null, "-2": 1.04}, "formation_energy_with_fermi_level_in_mid_gap_eV": 0.68, "growth_for_these_energies": {"favours_the_defect": "most", "chemical_potentials_from_elements_at_0_K_eV": {"Ca": -0.84}, "in_equilibrium_with": ["solid CaPb from the Materials Project"]}, "opposite_growth": {"chemical_potentials_from_elements_at_0_K_eV": {"Ca": 0.0}, "in_equilibrium_with": ["elemental Ca"], "adds_to_formation_energy_eV": 0.84}}, "structure": {"cell": {"a": 7.991, "b": 5.111, "c": 9.581}, "sites": [["Ca", "4c", 0.021, 0.25, 0.184], ["Ca", "4c", 0.1575, 0.25, 0.5717], ["Pb", "4c", 0.2507, 0.25, 0.8928]], "relaxed_in": "r²SCAN", "starting_structure": "a calculated one from the Materials Project"}, "ground_state": {"method": "r²SCAN", "program": "our DFT code", "energy_above_hull_meV_per_atom": 0, "magnetic_order": "none"}, "notes_on_the_results": {"notes": ["Charges from +2 to −2 were calculated, in a supercell of 48 atoms whose images lie 12.5 Å apart. There, at one mean-value k-point, away from Γ, VASP relaxed ten defect structures with PBEsol, and then, with r²SCAN, the best at each charge that the defect held. A relaxation stops, often at its first step in the second functional, once it is predicted to gain under 4 meV more in the first or 8 meV in the second, and that gain is counted. One that runs out of steps may have up to 50 meV left. The size correction (after Kumagai and Oba) uses a static permittivity of 23 to 28 by axis, from our DFT code's perturbation theory with r²SCAN. That functional gives this crystal a direct gap of only 0.31 eV, so the permittivity is a rough one, from a coarse k-mesh that avoids the points of high symmetry. Of two sites it is on the one that is lowest at a charge of 0, by 0.02 eV in PBEsol. Its other charges were started only there, and on another site its levels may differ.", "Aligned by the mean electrostatic potential, HSE06's valence-band top lies 0.02 eV below r²SCAN's, and its conduction-band bottom 0.03 eV above r²SCAN's, whose gap is 0.32 eV with the supercell's settings. These values leave out spin–orbit coupling, which narrows the ground state's gap by 0.12 eV. Unless it is said below, a deep level stays put while those edges move, so its depth changes by that edge's shift.", "The level (−1/−2) isn't settled: at a charge of −1, its hole might trap itself in so polar a crystal, and no distortion that would trap it was calculated. It isn't known whether the defect can turn positive.", "At a charge of −2, its 4 nearest Pb (at first 3.16 to 3.27 Å away) move about 0.05 Å outwards, and its 7 nearest Ca (at first 3.75 to 3.84 Å away) move about 0.2 Å inwards.", "These further numbers aren't settled. With a calculated band mass of 0.23 free-electron masses, a hydrogen-like model would bind the hole at a charge of −1 by roughly 0.02 eV.", "Whether a charge more positive than −1 is stable isn't known, since that turns on an energy that this method can't give.", "These numbers aren't settled, and are only for information. With the Fermi level at the valence-band top, the formation energy came out at 1.02 eV or less at a charge of 0 and 1.02 eV or less at −1. A bound isn't a run's energy, but that of the next charge with a weakly bound carrier added."], "on_the_method": {"known_error": "This sort of defect wasn't checked systematically, but donors' levels deeper than 0.1 eV were 0.4 eV from measured ones on average, and anion vacancies' 0.6 eV; formation energies were 0.5 eV off for Schottky and Frenkel pairs, nearly all in halides, and a like calculation of neutral oxygen vacancies was 0.8 eV off."}}, "run_times": {"this_property": ["Our DFT code, r²SCAN single point (12 atoms, 24 k-points): 11 s on 4 vCPUs (AMD EPYC).", "Our DFT code, HSE06 single point with band energies (12 atoms, 54 k-points, bands at 3 k-points): 3.8 min on 16 vCPUs (AMD EPYC).", "Our DFT code, r²SCAN single point with band energies (12 atoms, 54 k-points, bands at 4 k-points): 16 s on 4 vCPUs (AMD EPYC).", "Our DFT code, r²SCAN DFPT permittivity and Born charges with their ground state (12 atoms, 45 k-points): 4.2 min on 16 vCPUs (AMD EPYC).", "Our DFT code, r²SCAN DFPT Γ-point phonons with their ground state (12 atoms, 45 k-points): 14 min on 16 vCPUs (AMD EPYC).", "pydefect, finite-size charge corrections, 8 runs: 2 to 3 s each on 4 vCPUs (AMD EPYC), summing to 19 s.", "Its runs, timed or not, include those on the perfect crystal, and any on an element, but not those behind its hull of competing phases."]}}